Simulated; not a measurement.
{"property": "core-level binding energies and their shifts (XPS)", "surface": "amorphous SiO₂ with 4.1 OH per nm²", "species": "Si(nPr)(OMe)3 (trimethoxy(propyl)silane), adsorbed whole. No atom of it is within bonding distance of the surface. It accepts 2 hydrogen bonds.", "structure_from": "r²SCAN+rVV10 in our DFT code relaxed it, after a search with a learned potential. It's the lowest structure found in which the adsorbate stays whole, and its reactions, which may lead lower, weren't searched for. In that functional it lies at -1.42 eV from the clean slab and the free adsorbate.", "series": ["Core levels after adsorption of Si(nPr)(OMe)3 on the metals, nitrides and oxides that meet in selective deposition, changing the surface", "Core levels after adsorption of Si(nPr)(OMe)3 on amorphous SiO₂, changing how the surface is ended"], "slab": "The slab was cut from a glass that the learned potential PET-MAD-S 1.6 quenched from the melt, and that r²SCAN+rVV10 relaxed to zero stress. Its lower part is held, and the cut bonds there are capped with H or OH. That potential chose which silanols to condense, and annealed the top, and r²SCAN+rVV10 then chose among several forms. Here its cell has 63 O, 30 Si, 28 H and 6 C in all, on 1.45 nm², which makes 0.69 of the added species per nm². This is one patch of 1.5 nm² of one glass, whose sites differ from each other and from other patches'. It has strained small rings, and hollows about 5 Å deep. The clean face is metastable, as a rearranged form of a slab of 101 atoms lies about 1.6 eV lower in r²SCAN+rVV10.", "definition": "A binding energy is the energy that takes one electron out of that atom's core shell, with the other electrons relaxed and the nuclei held, as in the main line of an X-ray photoelectron spectrum (XPS). It counts from the clean face's vacuum level, with the substrate's own lines held where they are on the clean face, as spectra are aligned in practice. A measured spectrum counts from the sample's Fermi level, and so lies several eV lower, so it's the distances between the lines here, the substrate's included, that compare with one. A shift is this line less the other, so that a positive one is a higher binding energy. Its initial-state part is the change in the depth of the shell's Kohn–Sham level without a hole, and its final-state part is the rest, which is negative where the hole is better screened. Satellites, multiplets and vibrations are left out.", "method": "Plane-wave PAW DFT in VASP 6.6.1, in r²SCAN, HSE06 and PBEsol, all on that one structure, with a cutoff of 450 eV, real-space projectors, Gaussian smearing of 0.05 eV, the Γ point, and the Coulomb kernel cut off across the vacuum. The PAW files are O, Si_GW, H and C. Each energy is the difference of two self-consistent total energies, with and without the hole (ΔSCF). The hole is spherical and has no spin, and the rest of the core is frozen. The runs have no spin. The electron leaves the slab. Our own classical correction turns the thin slab, with a hole in every cell, into a thick solid with one hole. It treats the hole as a charge in a layered dielectric (after Komsa and Pasquarello, Phys. Rev. Lett. 110, 095505, 2013), whose permittivity is the slab's own answer to a field in r²SCAN. With a hole the bands' fillings are held, with few or no empty bands, so VASP's warnings of too few bands and of their order are expected. The energy is minimised until a step gains under 3 meV, or for at most 16 steps (twice, if those still gain over 30), in PBEsol from the ground state's orbitals, and then in each other functional from the last one's. That aims at the state which grows out of the ground state, though where the hole pulls an empty level down, electrons can drift into it. Charges are Bader's, from critic2, and count the hole's own. They're only a rough guide to a shift, since a hole makes its atom's basin swell, and the border between two atoms of one element moves easily. So a species' gain of Bader electrons overstates what the hole draws from the slab, most of all where its atom is bonded to the surface. A bond here is a distance within about 0.4 Å of the sum of two covalent radii.", "scale": "The calculation gives only differences, so each functional is made to match one measured line of each element, which no shift depends on: Si 2p3/2 at 107.1 eV in SiH4 gas (our estimate from the 107.3 eV that Ozaki et al., 2016 give for Si 2p, which we take for the doublet's centre); O 1s at 539.9 eV in H2O gas (as given by Ozaki et al., 2016); C 1s at 290.84 eV in CH4 gas (as given by Wang and Chong, 2025).", "known_errors": "Our lab check was on OH, water and small molecules on oxides, half of them on TiO₂. r²SCAN missed 14 measured shifts between two lines of one element in one sample by 0.30 eV on average, or 11% of their mean size (HSE06 by 0.31 eV and PBEsol by 0.29 eV), and by 1.1 at most, and had the right sign in 14 of the 14 of 0.2 eV or more. It missed 4 distances between lines of unlike elements by 0.34 eV on average, or 0.16% (HSE06 by 0.26 eV and PBEsol by 0.53 eV), and by 0.5 at most. That met our own marks. It had no case like this one, with such a species on this sort of substrate, so these values' errors may be larger. On the molecules by which we chose the PAW files, r²SCAN's shifts differed on average from those of all-electron PySCF, whose whole core relaxes, by 0.18 eV for Si (7%; 6 molecules; 0.11 eV in the final-state part alone), 0.03 eV for O (2%; 8 molecules; 0.05 eV in the final-state part alone) and 0.05 eV for C (1%; 10 molecules; 0.03 eV in the final-state part alone). In tests on a few insulators and semiconductors, a line moved by 0.03 eV on average and 0.16 at most with the holes twice as far apart, at the same coverage (21 holes, in PBEsol); by 0.03 eV on average and 0.10 at most with a thicker slab (9 holes, in PBEsol); by 0.01 eV on average and 0.08 at most with a finer k-mesh (15 holes, in PBEsol); by 0.03 eV on average and 0.13 at most with a cutoff of 600 eV and exact projectors (9 holes, in r²SCAN). Between our thin slabs of one compound, the distance of the substrate's own lines from each other varies by up to about 0.4 eV (0.7 in SrTiO₃). No shift of a surface species from a free molecule was checked against measurements, and such a one also has the error of the face's vacuum level. The lines are for this coverage, and include the field of the species in the other cells. In three PBEsol tests outside metals, a quarter of the coverage moved a line by 0.14 to 0.37 eV, or 14 to 27% of the species' change to the vacuum level. A line also depends on its structure: bonds 0.02 Å shorter moved one molecule's Hf 4f by 0.22 eV.", "substrate": {"about": "Its own lines are of a hole on one atom near the clean slab's middle, which is only 5 Å under its outermost atoms, moved by their initial-state shifts to the mean of that element's atoms there.", "binding_energy_eV": {"Si 2p3/2": {"r²SCAN": 108.86, "HSE06": 108.91, "PBEsol": 108.59}, "O 1s": {"r²SCAN": 538.2, "HSE06": 538.17, "PBEsol": 538.16}}, "standard_deviation_of_those_atoms'_levels_in_r²SCAN_eV": {"Si": 0.18, "O": 0.16}, "electronic_permittivity_in_the_slab's_middle_in_r²SCAN": 2.3, "change_of_the_vacuum_level_from_the_clean_face's_in_r²SCAN_eV": -0.29}, "lines": [{"line": "Si 2p3/2", "atom": "Si1", "which_is": "Si in Si(nPr)(OMe)3 (which has no bond to the surface), bonded to 3 O and C", "atoms_like_it_with_itself": 1, "bond_lengths_ang": {"O": [1.63, 1.65, 1.66], "C": [1.84]}, "height_over_the_clean_face's_outermost_heavy_atom_ang": 0.6, "binding_energy_eV": {"r²SCAN": 107.46, "HSE06": 107.5, "PBEsol": 107.32}, "shifts": [{"from": "the substrate's own line", "eV": {"r²SCAN": -1.4, "HSE06": -1.42, "PBEsol": -1.27}, "initial-state_part_in_r²SCAN_eV": -1.35, "final-state_part_in_r²SCAN_eV": -0.05}, {"from": "free Si(nPr)(OMe)3's Si bonded to 3 O and C", "eV": {"r²SCAN": 0.33, "HSE06": 0.32, "PBEsol": 0.29}, "initial-state_part_in_r²SCAN_eV": 0.97, "final-state_part_in_r²SCAN_eV": -0.64}], "in_r²SCAN": {"bader_charge_without_and_with_the_hole_e": [3.08, 2.89], "species'_gain_of_bader_electrons_with_the_hole": 0.07, "correction_for_the_hole's_images_already_included_eV": 2.42}}, {"line": "O 1s", "atom": "O2", "which_is": "O in Si(nPr)(OMe)3 (which has no bond to the surface), bonded to C and Si", "atoms_like_it_with_itself": 1, "bond_lengths_ang": {"C": [1.43], "Si": [1.63]}, "height_over_the_clean_face's_outermost_heavy_atom_ang": 2.0, "binding_energy_eV": {"r²SCAN": 537.89, "HSE06": 537.86, "PBEsol": 537.95}, "shifts": [{"from": "the substrate's own line", "eV": {"r²SCAN": -0.32, "HSE06": -0.31, "PBEsol": -0.21}, "initial-state_part_in_r²SCAN_eV": -0.53, "final-state_part_in_r²SCAN_eV": 0.21}, {"from": "free Si(nPr)(OMe)3's O bonded to C and Si", "eV": {"r²SCAN": 0.12, "HSE06": 0.12, "PBEsol": 0.08}, "initial-state_part_in_r²SCAN_eV": 0.73, "final-state_part_in_r²SCAN_eV": -0.61}], "in_r²SCAN": {"bader_charge_without_and_with_the_hole_e": [-1.39, -0.77], "species'_gain_of_bader_electrons_with_the_hole": 0.06, "correction_for_the_hole's_images_already_included_eV": 2.52}}, {"line": "O 1s", "atom": "O3", "which_is": "O in Si(nPr)(OMe)3 (which has no bond to the surface), bonded to C and Si", "atoms_like_it_with_itself": 2, "bond_lengths_ang": {"C": [1.43], "Si": [1.66]}, "hydrogen_bonds": ["accepted from O, 1.68 Å from the H"], "height_over_the_clean_face's_outermost_heavy_atom_ang": 0.2, "binding_energy_eV": {"r²SCAN": 538.12, "HSE06": 538.08, "PBEsol": 538.17}, "shifts": [{"from": "the substrate's own line", "eV": {"r²SCAN": -0.09, "HSE06": -0.09, "PBEsol": 0.01}, "initial-state_part_in_r²SCAN_eV": -0.11, "final-state_part_in_r²SCAN_eV": 0.02}, {"from": "free Si(nPr)(OMe)3's O bonded to C and Si", "eV": {"r²SCAN": 0.32, "HSE06": 0.32, "PBEsol": 0.27}, "initial-state_part_in_r²SCAN_eV": 1.12, "final-state_part_in_r²SCAN_eV": -0.8}], "in_r²SCAN": {"bader_charge_without_and_with_the_hole_e": [-1.39, -0.79], "species'_gain_of_bader_electrons_with_the_hole": 0.08, "range_of_the_like_atoms'_initial-state_shifts_from_this_one_eV": [0.0, 0.06], "correction_for_the_hole's_images_already_included_eV": 2.4}}, {"line": "C 1s", "atom": "C4", "which_is": "C in Si(nPr)(OMe)3 (which has no bond to the surface), bonded to 2 H, C and Si", "atoms_like_it_with_itself": 1, "bond_lengths_ang": {"H": [1.09, 1.1], "C": [1.53], "Si": [1.84]}, "height_over_the_clean_face's_outermost_heavy_atom_ang": -0.8, "binding_energy_eV": {"r²SCAN": 289.51, "HSE06": 289.57, "PBEsol": 289.57}, "shifts": [{"from": "free Si(nPr)(OMe)3's C bonded to 2 H, C and Si", "eV": {"r²SCAN": -0.27, "HSE06": -0.26, "PBEsol": -0.32}, "initial-state_part_in_r²SCAN_eV": 0.51, "final-state_part_in_r²SCAN_eV": -0.78}], "in_r²SCAN": {"bader_charge_without_and_with_the_hole_e": [-0.76, -1.43], "species'_gain_of_bader_electrons_with_the_hole": 0.06, "correction_for_the_hole's_images_already_included_eV": 2.31}}, {"line": "C 1s", "atom": "C5", "which_is": "C in Si(nPr)(OMe)3 (which has no bond to the surface), bonded to 3 H and O", "atoms_like_it_with_itself": 3, "bond_lengths_ang": {"H": [1.09, 1.09, 1.09], "O": [1.44]}, "height_over_the_clean_face's_outermost_heavy_atom_ang": 1.9, "binding_energy_eV": {"r²SCAN": 292.13, "HSE06": 292.15, "PBEsol": 292.03}, "shifts": [{"from": "free Si(nPr)(OMe)3's C bonded to 3 H and O (the mean of 3 such atoms, at 292.16 eV in r²SCAN, which lie from 292.09 to 292.29)", "eV": {"r²SCAN": -0.03, "HSE06": -0.04, "PBEsol": -0.07}, "initial-state_part_in_r²SCAN_eV": 0.6, "final-state_part_in_r²SCAN_eV": -0.63}], "in_r²SCAN": {"bader_charge_without_and_with_the_hole_e": [0.47, -0.6], "species'_gain_of_bader_electrons_with_the_hole": 0.06, "range_of_the_like_atoms'_initial-state_shifts_from_this_one_eV": [-0.13, 0.1], "correction_for_the_hole's_images_already_included_eV": 2.54}}, {"line": "C 1s", "atom": "C6", "which_is": "C in Si(nPr)(OMe)3 (which has no bond to the surface), bonded to 3 H and C", "atoms_like_it_with_itself": 1, "bond_lengths_ang": {"H": [1.09, 1.09, 1.09], "C": [1.52]}, "height_over_the_clean_face's_outermost_heavy_atom_ang": -1.7, "binding_energy_eV": {"r²SCAN": 289.46, "HSE06": 289.47, "PBEsol": 289.42}, "shifts": [{"from": "free Si(nPr)(OMe)3's C bonded to 3 H and C", "eV": {"r²SCAN": -0.96, "HSE06": -0.96, "PBEsol": -1.04}, "initial-state_part_in_r²SCAN_eV": 0.0, "final-state_part_in_r²SCAN_eV": -0.96}], "in_r²SCAN": {"bader_charge_without_and_with_the_hole_e": [0.01, -1.13], "species'_gain_of_bader_electrons_with_the_hole": 0.06, "correction_for_the_hole's_images_already_included_eV": 2.23}}, {"line": "C 1s", "atom": "C7", "which_is": "C in Si(nPr)(OMe)3 (which has no bond to the surface), bonded to 2 H and 2 C", "atoms_like_it_with_itself": 1, "bond_lengths_ang": {"H": [1.1, 1.1], "C": [1.52, 1.53]}, "height_over_the_clean_face's_outermost_heavy_atom_ang": -0.7, "binding_energy_eV": {"r²SCAN": 290.07, "HSE06": 290.09, "PBEsol": 290.06}, "shifts": [{"from": "free Si(nPr)(OMe)3's C bonded to 2 H and 2 C", "eV": {"r²SCAN": -0.5, "HSE06": -0.51, "PBEsol": -0.57}, "initial-state_part_in_r²SCAN_eV": 0.29, "final-state_part_in_r²SCAN_eV": -0.79}], "in_r²SCAN": {"bader_charge_without_and_with_the_hole_e": [0.09, -1.03], "species'_gain_of_bader_electrons_with_the_hole": 0.05, "correction_for_the_hole's_images_already_included_eV": 2.3}}], "agreement_of_the_functionals": {"shifts_whose_sign_they_agree_on": 7, "shifts_whose_sign_they_disagree_on": 0, "other_shifts_within_0.1_eV_of_zero_in_one_or_more": 3, "their_mean_span": "0.07 eV, or 17% of the shifts' mean size"}, "clean_face's_top_atoms'_binding_energies_in_r²SCAN_eV": ["O bonded to H and Si, 0.0 Å deep: 537.80", "O bonded to H and Si, 0.4 Å deep: 538.92", "Si bonded to 4 O, 1.7 Å deep: 108.88", "O bonded to 2 Si, 2.8 Å deep: 538.15"], "structure": {"about": "In Å, with z along the outward normal. The atoms with lines are numbered, and the rest of the species and the slab's nearest atoms follow.", "cell_ang": [[12.048, 0.0, 0.0], [-0.184, 12.041, 0.0], [0.0, 0.0, 24.0]], "atoms": ["Si1 0.00 0.00 0.00", "O2 0.78 -0.05 1.43", "O3 -0.60 -1.51 -0.33", "C4 1.04 0.63 -1.37", "C5 -2.20 0.70 1.34", "C6 2.45 2.53 -2.30", "C7 1.48 2.10 -1.21", "H 2.71 3.59 -2.20", "H 3.38 1.96 -2.24", "H 2.03 2.37 -3.29", "H 1.94 2.24 -0.23", "H 0.59 2.74 -1.23", "H 0.52 0.50 -2.32", "H 1.92 -0.02 -1.43", "O -1.33 0.95 0.21", "H -2.85 -0.15 1.11", "H -2.79 1.59 1.50", "H -1.60 0.49 2.23", "C -0.08 -2.70 0.28", "H -0.75 -3.52 0.03", "H 0.91 -2.93 -0.10", "H -0.04 -2.59 1.36", "C 2.16 -0.34 1.62", "H 2.78 0.06 0.81", "H 2.47 0.12 2.56", "H 2.32 -1.42 1.69", "H -2.22 -1.68 -0.76", "H -2.34 2.04 -0.68", "O -12.38 -10.13 -4.12", "O -3.20 -1.76 -0.84", "O -7.15 0.09 -3.24", "O -9.50 -4.04 -1.81", "O -7.03 0.13 -0.58", "O -12.12 -12.79 -4.53", "O -7.09 4.73 -1.35", "H -6.71 1.05 -0.69", "O -3.11 2.60 -0.94", "O -12.10 -7.52 -3.07", "O -10.12 4.36 -5.18", "O -11.78 -5.22 -1.87", "O -8.06 -1.92 -1.79", "O -6.31 3.39 -3.57", "O -5.87 2.42 -1.12", "O -7.85 5.32 -4.25", "H -7.17 5.67 -1.59", "Si -12.78 -11.40 -5.09", "Si -10.70 -4.44 -2.80", "Si -5.98 3.78 -2.01", "H -4.94 2.23 -0.86", "Si -6.90 -0.80 -1.88"]}, "run_times": ["the ground state of a slab in VASP, in PBEsol and then r²SCAN and then HSE06, with its answer to a field (127 atoms): 703 s on 16 vCPUs (Intel Xeon).", "a core hole of a slab in VASP, in PBEsol and then r²SCAN and then HSE06, 7 runs (127 atoms): 447 to 703 s each on 16 vCPUs (AMD EPYC)."]}